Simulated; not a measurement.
{"property": "hyperfine couplings of a paramagnetic defect, as ESR and ENDOR would see them", "host": "diamond", "formula": "C", "defect": "Mg on a site of C next to Sn on a site of C", "symbol": "Mg_C–Sn_C", "charge": 1, "spin_S": "1/2", "method": "Every coupling is calculated by DFT, and not measured, in the plane-wave PAW program VASP 6.6.1 (a patched build), with the tensors as in Szász, Hornos, Marsman and Gali (Phys. Rev. B 88, 075202). Each is under its method's name: the screened hybrid HSE06; DD-PBE0, an unscreened hybrid with a share of 1/ε∞ = 0.173 of exact exchange (with ε∞ from r²SCAN in our DFT code); the meta-GGA r²SCAN; or the GGA PBEsol. With less exact exchange a trapped carrier tends to spread further. The cell has 216 sites, on r²SCAN's lattice from our DFT code, with the Γ point alone, a cutoff of 405 eV and the PAW files C, Mg_pv and Sn_d_GW. The starting structure and the spin came from an earlier search over sites, shapes and spins, in r²SCAN and HSE06 in our DFT code. That state was first relaxed more tightly in HSE06 in that program. HSE06 relaxed it at that spin, aiming at forces under 0.05 eV/Å. Each method was then made self-consistent at that one structure and spin, from HSE06's orbitals. The contact term includes VASP's perturbative term for the core's polarisation at C, which VASP finds with a GGA's potential in every method. It leaves out the frozen core's polarisation at Mg and Sn. The calculation is scalar-relativistic, with no spin–orbit coupling, and so has no g shift and no orbital term. It has no vibrations either. Nuclear spins, moments and abundances are from EasySpin's table, after Stone (IAEA INDC(NDS)-0658 and 0650).", "lab_check": "For nuclei other than transition-metal guests' own, the method passed its check against 73 measured couplings of 45 centres: HSE06's median error in a coupling's size was 7%, with 65 within 30%. DD-PBE0's was 7%, r²SCAN's 10% and PBEsol's 19%. HSE06's median error in 16 measured quadrupole couplings' sizes was 8%, and 58 of 71 centres had the point group of their source's model. Signs weren't checked, and many of the measured values were read from abstracts or from others' tables. Another 8 measured centres have no finished calculation.", "known_error": "In tests in HSE06 on a few centres, the largest coupling of the atom with the most spin changed by up to 7% in a cell twice as large (5 centres, in SiC, AlN, Si₃N₄ and HfO₂), by up to 3% with a higher cutoff and finer grids (9 centres), and by under 1% when relaxed further (10). In the first two of those tests, weaker couplings changed by up to 11% and 6%. All of those were at the Γ point. For five more centres in smaller cells of InGaZnO₄, In₂O₃ and ZnO, three of them at a mean-value point, the higher cutoff and finer grids changed none by over 4%. In narrower gaps the spin reaches further, and the errors are larger: for Se⁺ in Si, in PBEsol, 512 sites on a mesh changed the nearest Si's coupling by about 20%, and a weaker one by over a factor of two. Each PAW file was tested on a few small radicals or free ions, against all-electron X2C in PySCF in the same functional, with the coupling's operator by our own code. Each isotope below has VASP's error in a for the worst test with s-like spin, and for the worst with pure p or d spin, whose a comes from polarisation alone, where there was such a test. Those errors are percentages of the all-electron HSE06 value, and a positive one lies on the side away from zero. With p or d spin, much of r²SCAN's and PBEsol's difference from HSE06 in a is this error in the core's treatment, so b and the atoms' spins compare the functionals more fairly. The field gradients weren't tested in that way. Quadrupole couplings of B, Zn, Ga, Ge and In may be somewhat off. Searching 61 defects again, with three times the random moves, found a lower state at 7 of their 183 stable charges (4%).", "definitions": "Couplings are for H = S·A·I, with the state's whole spin S, and include the sign of the isotope's magnetic moment. The isotropic part a is the contact term. The axial part b is half of the dipolar principal value of largest size, so an axial tensor has a + 2b along its axis and a − b across it. At g = 2, 28.0 MHz splits a line by 1 mT. Vzz is the electric field gradient's principal value of largest size, and η is |Vxx − Vyy|/|Vzz|. In the methods other than HSE06, b and Vzz are from the principal values whose axes lie nearest to HSE06's. An atom's spin is the net spin, in electrons, of all the space that is nearer to it than to any other atom, so a vacancy's is shared among its neighbours. The parts by angular momentum are those within its PAW sphere, which misses much of a diffuse orbital and can take in some of a neighbour's. Places are in Å from the defect's middle. They and the axes are in the Cartesian frame of the primitive cell below. A small v is a vacancy.", "notes": ["The energy changes little in HSE06 as the spin is shared otherwise among its atoms, so a real centre may share it otherwise, or show an average."], "structure_in_HSE06": {"in_words": "One Sn lies 0.48 Å from a 4-fold site of C, with 6 C at 1.98 to 2.31 Å and 1 Mg at 2.26 Å. One Mg lies between the sites, with 9 C at 1.83 to 2.06 Å and 1 Sn at 2.26 Å. A 4-fold site of C is empty, 1.06 Å from the Sn and 1.19 Å from the Mg. Those two atoms are 2.26 Å apart.", "atoms_as_element_x_y_z_spin": ["Sn 0.64 -0.64 0.65 0.01", "Mg -0.66 0.66 -0.67 0.02", "C -0.96 -1.15 -0.95 0.04", "C 1.15 0.96 -0.95 0.04", "C -0.96 0.96 1.16 0.19", "C -1.83 -0.13 -1.83 0.00", "C 0.13 1.83 -1.83 0.00", "C -1.83 1.83 0.12 0.01", "C 1.94 0.15 1.92 0.05", "C -0.15 -1.94 1.92 0.05", "C 1.94 -1.94 -0.15 0.24", "C -0.85 0.85 -2.71 0.00", "C -2.71 0.85 -0.85 0.00", "C -0.85 2.71 -0.85 0.00"]}, "spin_on_all_atoms_by_element": {"HSE06": {"C": 0.98, "Mg": 0.01, "Sn": 0.01}, "DD-PBE0": {"C": 0.97, "Mg": 0.02, "Sn": 0.01}, "r²SCAN": {"C": 0.98, "Mg": 0.01, "Sn": 0.01}, "PBEsol": {"C": 0.96, "Mg": 0.02, "Sn": 0.02}}, "isotopes": {"¹¹⁹Sn": {"I": "1/2", "γ/2π_MHz/T": -15.966, "natural_abundance_percent": 8.59, "tests_on_radicals": {"with s-like spin": {"all_electron_a_in_HSE06_MHz": -4108, "VASP's_error_percent": {"HSE06": -2, "r²SCAN": -3, "PBEsol": 4}}, "with pure p spin": {"all_electron_a_in_HSE06_MHz": -1134, "VASP's_error_percent": {"HSE06": -9, "r²SCAN": -22, "PBEsol": 8}}, "VASP's_error_in_b_in_HSE06_percent": 0}}, "²⁵Mg": {"I": "5/2", "γ/2π_MHz/T": -2.608, "Q_barn": 0.199, "natural_abundance_percent": 10.0, "tests_on_radicals": {"with s-like spin": {"all_electron_a_in_HSE06_MHz": -177, "VASP's_error_percent": {"HSE06": 0, "r²SCAN": -6, "PBEsol": 0}}, "VASP's_error_in_b_in_HSE06_percent": 1}}, "¹³C": {"I": "1/2", "γ/2π_MHz/T": 10.708, "natural_abundance_percent": 1.07, "tests_on_radicals": {"with s-like spin": {"all_electron_a_in_HSE06_MHz": 288, "VASP's_error_percent": {"HSE06": 1, "r²SCAN": 9, "PBEsol": 5}}, "with pure p spin": {"all_electron_a_in_HSE06_MHz": 83.2, "VASP's_error_percent": {"HSE06": 5, "r²SCAN": 40, "PBEsol": 19}}, "VASP's_error_in_b_in_HSE06_percent": 3}}}, "about_the_shells": "No symmetry was imposed on the runs. The approximate point group has those of the crystal's operations that keep the nearby atoms within 0.07 Å (0.2 Å in a flexible network, if its bonds match), and the main spins and their couplings within 15%, in HSE06 or on a mesh if one was run. Spins and tensors are averaged over it, since the supercell and its k-point often have less symmetry than the defect. Where they split like nuclei by more than that, the group found is too low. A shell is the nuclei of one element that lie about as far from the defect's middle and whose principal values match within about 5% of the largest, by symmetry or by chance. Its values are their mean, and its place, neighbours and axis are those of one of them. Only the defect's own atoms, those with the most spin and the most strongly coupled are given, and none that lies nearly as close to the defect's image in the next cell. The values are for one frozen structure, whose spin can be gathered on fewer atoms than ESR finds. A real centre that hops or tunnels between like distortions shows their average, and one on another of the host's sites may differ.", "approximate_point_group": "Cs", "shells": [{"nucleus": "¹¹⁹Sn", "count": 1, "role": "the defect's own", "place_Å": "0.64 -0.64 0.65", "from_the_nearest_atom_with_the_most_spin_Å": 2.01, "neighbours": "6 C at 1.98 to 2.31 Å and 1 Mg at 2.26 Å", "spin_on_each_atom": {"HSE06": 0.006, "DD-PBE0": 0.011, "r²SCAN": 0.009, "PBEsol": 0.022}, "spin_in_its_sphere_in_HSE06": {"s": -0.016, "p": -0.008, "d": 0.079, "f": 0.005}, "isotropic_a_MHz": {"HSE06": 826, "DD-PBE0": 693, "r²SCAN": 730, "PBEsol": 344}, "axial_b_MHz": {"HSE06": -48.3, "DD-PBE0": -48.3, "r²SCAN": -43.9, "PBEsol": -47.1}, "principal_values_in_HSE06_MHz": [882, 867, 730], "axis_of_b_in_HSE06": "-0.40 0.40 0.82"}, {"nucleus": "²⁵Mg", "count": 1, "role": "the defect's own", "place_Å": "-0.66 0.66 -0.67", "from_the_nearest_atom_with_the_most_spin_Å": 3.71, "neighbours": "9 C at 1.83 to 2.06 Å and 1 Sn at 2.26 Å", "spin_on_each_atom": {"HSE06": 0.015, "DD-PBE0": 0.016, "r²SCAN": 0.014, "PBEsol": 0.017}, "spin_in_its_sphere_in_HSE06": {"s": -0.001, "p": 0.006, "d": 0.009}, "isotropic_a_MHz": {"HSE06": 1.74, "DD-PBE0": 1.5, "r²SCAN": 0.76, "PBEsol": 0.69}, "axial_b_MHz": {"HSE06": -1.29, "DD-PBE0": -1.27, "r²SCAN": -1.15, "PBEsol": -1.16}, "principal_values_in_HSE06_MHz": [3.07, 2.98, -0.84], "axis_of_b_in_HSE06": "-0.40 0.40 0.82", "quadrupole_coupling_eQVzz/h_MHz": {"HSE06": -8.46, "DD-PBE0": -8.44, "r²SCAN": -8.28, "PBEsol": -8.3}, "η_in_HSE06": 0.82}, {"nucleus": "¹³C", "count": 1, "role": "the one with the most spin in HSE06", "place_Å": "1.94 -1.94 -0.15", "neighbours": "3 C at 1.50 to 1.51 Å and 1 Sn at 2.01 Å", "spin_on_each_atom": {"HSE06": 0.242, "DD-PBE0": 0.23, "r²SCAN": 0.216, "PBEsol": 0.187}, "spin_in_its_sphere_in_HSE06": {"s": 0.011, "p": 0.16}, "isotropic_a_MHz": {"HSE06": 45.0, "DD-PBE0": 39.6, "r²SCAN": 50.2, "PBEsol": 25.4}, "core's_part_of_a_in_HSE06_MHz": -35.2, "axial_b_MHz": {"HSE06": 29.7, "DD-PBE0": 28.2, "r²SCAN": 27.3, "PBEsol": 22.7}, "principal_values_in_HSE06_MHz": [104, 15.5, 15.2], "axis_of_b_in_HSE06": "-0.57 0.57 0.60"}, {"nucleus": "¹³C", "count": 1, "place_Å": "-0.96 0.96 1.16", "from_the_nearest_atom_with_the_most_spin_Å": 4.3, "neighbours": "3 C at 1.49 to 1.61 Å, 1 Mg at 1.88 Å and 1 Sn at 2.31 Å", "spin_on_each_atom": {"HSE06": 0.186, "DD-PBE0": 0.181, "r²SCAN": 0.171, "PBEsol": 0.157}, "spin_in_its_sphere_in_HSE06": {"s": 0.011, "p": 0.124}, "isotropic_a_MHz": {"HSE06": 54.6, "DD-PBE0": 50.1, "r²SCAN": 55.5, "PBEsol": 37.5}, "core's_part_of_a_in_HSE06_MHz": -26.8, "axial_b_MHz": {"HSE06": 23.0, "DD-PBE0": 22.4, "r²SCAN": 21.7, "PBEsol": 19.1}, "principal_values_in_HSE06_MHz": [101, 31.7, 31.5], "axis_of_b_in_HSE06": "-0.54 0.54 0.65"}, {"nucleus": "¹³C", "count": 2, "place_Å": "-0.15 -1.94 1.92", "from_the_nearest_atom_with_the_most_spin_Å": 2.94, "neighbours": "3 C at 1.50 to 1.52 Å and 1 Sn at 1.98 Å", "spin_on_each_atom": {"HSE06": 0.053, "DD-PBE0": 0.051, "r²SCAN": 0.048, "PBEsol": 0.047}, "spin_in_its_sphere_in_HSE06": {"s": 0.002, "p": 0.035}, "isotropic_a_MHz": {"HSE06": 8.02, "DD-PBE0": 6.86, "r²SCAN": 8.35, "PBEsol": 4.85}, "core's_part_of_a_in_HSE06_MHz": -7.76, "axial_b_MHz": {"HSE06": 6.8, "DD-PBE0": 6.53, "r²SCAN": 6.34, "PBEsol": 5.79}, "principal_values_in_HSE06_MHz": [21.6, 1.25, 1.18], "axis_of_b_in_HSE06": "-0.59 -0.37 0.72"}, {"nucleus": "¹³C", "count": 1, "place_Å": "3.60 -3.60 0.02", "from_the_nearest_atom_with_the_most_spin_Å": 2.36, "neighbours": "4 C at 1.53 to 1.54 Å", "spin_on_each_atom": {"HSE06": 0.022, "DD-PBE0": 0.021, "r²SCAN": 0.022, "PBEsol": 0.019}, "spin_in_its_sphere_in_HSE06": {"s": 0.002, "p": 0.016}, "isotropic_a_MHz": {"HSE06": 12.0, "DD-PBE0": 11.3, "r²SCAN": 13.1, "PBEsol": 9.14}, "core's_part_of_a_in_HSE06_MHz": -3.23, "axial_b_MHz": {"HSE06": 3.18, "DD-PBE0": 3.1, "r²SCAN": 3.2, "PBEsol": 2.75}, "principal_values_in_HSE06_MHz": [18.3, 8.9, 8.7], "axis_of_b_in_HSE06": "0.62 -0.62 -0.49"}, {"nucleus": "¹³C", "count": 2, "place_Å": "-0.96 -1.15 -0.95", "from_the_nearest_atom_with_the_most_spin_Å": 3.11, "neighbours": "3 C at 1.49 to 1.61 Å, 1 Mg at 1.86 Å and 1 Sn at 2.31 Å", "spin_on_each_atom": {"HSE06": 0.039, "DD-PBE0": 0.038, "r²SCAN": 0.036, "PBEsol": 0.038}, "spin_in_its_sphere_in_HSE06": {"s": 0.002, "p": 0.026}, "isotropic_a_MHz": {"HSE06": 7.67, "DD-PBE0": 7.04, "r²SCAN": 7.42, "PBEsol": 6.59}, "core's_part_of_a_in_HSE06_MHz": -5.81, "axial_b_MHz": {"HSE06": 5.14, "DD-PBE0": 5.01, "r²SCAN": 4.8, "PBEsol": 4.76}, "principal_values_in_HSE06_MHz": [17.9, 2.68, 2.39], "axis_of_b_in_HSE06": "0.39 0.64 0.66"}, {"nucleus": "¹³C", "count": 2, "place_Å": "1.82 -3.63 -1.79", "from_the_nearest_atom_with_the_most_spin_Å": 2.36, "neighbours": "4 C at 1.52 to 1.55 Å", "spin_on_each_atom": {"HSE06": 0.023, "DD-PBE0": 0.022, "r²SCAN": 0.023, "PBEsol": 0.02}, "spin_in_its_sphere_in_HSE06": {"s": 0.002, "p": 0.016}, "isotropic_a_MHz": {"HSE06": 10.9, "DD-PBE0": 10.2, "r²SCAN": 11.7, "PBEsol": 8.1}, "core's_part_of_a_in_HSE06_MHz": -3.41, "axial_b_MHz": {"HSE06": 3.4, "DD-PBE0": 3.32, "r²SCAN": 3.43, "PBEsol": 2.96}, "principal_values_in_HSE06_MHz": [17.7, 7.58, 7.44], "axis_of_b_in_HSE06": "-0.45 0.62 0.64"}], "agreement_between_methods": {"about": "Each is against HSE06. The overlap is 1 − Σ|s − s′|/Σ(|s| + |s′|) over all atoms, and is 1 where their spins are the same. The counts and the mean are over the shells above that have a principal value of 5 MHz or more in HSE06, and the mean is of the changes' sizes, in the principal value whose axis lies nearest to that of HSE06's largest.", "DD-PBE0": {"overlap_of_the_atoms'_spins": 0.98, "shells_with_the_same_sign_of_a": "7 of 7", "same_strongest_shell": true, "mean_change_in_the_largest_principal_value_percent": 7}, "r²SCAN": {"overlap_of_the_atoms'_spins": 0.94, "shells_with_the_same_sign_of_a": "7 of 7", "same_strongest_shell": true, "mean_change_in_the_largest_principal_value_percent": 5}, "PBEsol": {"overlap_of_the_atoms'_spins": 0.89, "shells_with_the_same_sign_of_a": "7 of 7", "same_strongest_shell": true, "mean_change_in_the_largest_principal_value_percent": 27}}, "host_crystal": {"space_group": "Fd-3m", "primitive_cell_Å": ["0.0000 1.7799 -1.7799", "-1.7799 -1.7799 0.0000", "0.0000 1.7799 1.7799"], "supercell_matrix": [[-3, 0, 3], [-3, 0, -3], [-3, -6, -3]], "nearest_image_Å": 10.7}, "run_times": ["a rough start in PBEsol or PBEsol+U, an HSE06 relaxation, and the couplings in HSE06 and then in the three other methods, in VASP (216 atoms): 2,600 s on 16 vCPUs (Intel Xeon)."]}